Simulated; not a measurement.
{"material": "amorphous Zn₀.₇Ti₀.₃O₁.₁₁N₀.₁₂ on monolayer MoTe₂", "family": "amorphous insulators on monolayer channels", "design": {"channel": "MoTe2", "host": "Zn", "guest": "Ti", "share": 0.3, "nitrogen": 0.1}, "what": "one periodic stack of amorphous Zn₀.₇Ti₀.₃O₁.₁₁N₀.₁₂ and monolayer MoTe₂, with two interfaces", "formula": "Mo12Ti23Zn54H8N10O89Te24", "method": "A stack is periodic, with one perfect trigonal prismatic sheet of 12 formula units between the two faces of a film of the insulator. The film was melted and quenched alone by the learned potential PET-MAD, with every mass set to 25 u, and four hydrogens on each face, which extra anions balance (two H₂O in an oxide). Restraints kept it within 21 Å, the anions apart, and each hydrogen on an anion near its face. That potential, with D3's dispersion, laid the sheet on the film and set the stack's height. Then r²SCAN+rVV10 relaxed its atoms for up to about eight steps at Γ, and r²SCAN at one other k-point lined up the sheet and the film's middle by the potentials at their atoms. The insulator's edges are medians over 6 cells of the glass alone, which PET-MAD quenched and r²SCAN relaxed. They are from PBE0 with 1/ε∞ of exact exchange, in one snapshot of PET-MAD's zero-point and 300 K vibrations. The sheet is cut from the 2H crystal, as r²SCAN+rVV10 relaxes that. Its edges are the free sheet's in HSE06, each moved as spin–orbit coupling moves r²SCAN's. The code is our DFT code, but for the crystal, the spin–orbit shifts and the glass's ε∞, which are VASP's.", "check_against_measurements": {"summary": "This method failed its check, against 20 barriers for holes by photoemission on MoS₂ and WS₂ of one or more layers. A change of insulator was 1.31 eV off (root mean square), where 0.5 was allowed and predicting no change gives 1.28. The values were 1.0 eV off, and the worst, one each of TiO₂ and ZnO, 2.5 eV. Three changes of channel on silica were 0.95 eV off, against 0.57. Six conduction edges by internal photoemission were from 0.4 eV too low to 1.4 eV too high. These figures are from before hydrogen was tethered to the anions in the melt. The channel's gap, which the barrier for electrons subtracts, is unchecked, as are the density, the permittivity and the bonds.", "properties": {}}, "caveats": ["The barriers rest on the dipoles of the film's faces, which the potential and the assumed amount of hydrogen set, and the standard errors leave that out. The potential feels no long-range field, and nothing keeps a film unpolarised. So a stack's barriers are for the film's middle, between faces whose own can differ by 2 eV. An insulator that is grown on a sheet may meet it quite differently, and its screening of the sheet's gap isn't included.", "A stack has a gap if r²SCAN gives it over 0.3 eV at its one k-point. The others are averaged in, and the mean is unsound if they are the majority.", "By our own rule, a cell is partly crystallised if its cations' strongest Bragg peak is over half a perfect crystal's. Glassy ones have 0.15 to 0.4 of it, and some lie between.", "The hybrid's gaps of these glasses can miss those of real films by about 2 eV either way. Silica's is 9.9 eV against a measured 8.9 (Afanas'ev and Stesmans, 2000).", "The quick quench leaves defects in some films, such as molecules of water, or silicon with under four anions."], "this_stack": {"electron_barrier_ev": 1.091, "hole_barrier_ev": 1.484, "r2scan_gap_at_one_k_point_ev": 1.347}, "mean_of_all_stacks": {"electron_barrier_ev": 0.998, "hole_barrier_ev": 1.577, "percent_with_a_gap": 100.0}, "partly_crystallised": false, "strongest_bragg_peak_of_the_cations": 0.195, "closest_pair_across_without_hydrogen": {"atoms": "Te–Zn", "angstrom": 2.87}, "hydrogens_on_no_anion": 0, "oxygens_with_two_or_more_hydrogens": 0, "quench_ps": 15.9, "structure_from_learned_potential": {"lattice_angstrom": [[12.271, 0.0, 0.0], [-6.135, 10.627, 0.0], [0.0, 0.0, 26.728]], "sites_fractional": [["Mo", 0.2024, 0.6967, 0.062], ["Te", 0.8712, 0.3634, 0.9988], ["Te", 0.8699, 0.363, 0.13], ["Mo", 0.3723, 0.0303, 0.0603], ["Te", 0.0355, 0.6951, 0.9948], ["Te", 0.0368, 0.698, 0.1297], ["Mo", 0.203, 0.1996, 0.0601], ["Te", 0.8679, 0.8623, 0.9937], ["Te", 0.8675, 0.8624, 0.1284], ["Mo", 0.3691, 0.5312, 0.0608], ["Te", 0.0352, 0.1978, 0.994], ["Te", 0.0373, 0.1953, 0.1293], ["Mo", 0.5361, 0.8634, 0.0608], ["Te", 0.2009, 0.5295, 0.9943], ["Te", 0.2053, 0.5321, 0.13], ["Mo", 0.5364, 0.3633, 0.0611], ["Te", 0.2003, 0.0277, 0.9946], ["Te", 0.2036, 0.0313, 0.1245], ["Mo", 0.7018, 0.6964, 0.0613], ["Te", 0.3711, 0.3648, 0.9928], ["Te", 0.3691, 0.3648, 0.1274], ["Mo", 0.8696, 0.0303, 0.0613], ["Te", 0.5363, 0.6967, 0.9936], ["Te", 0.535, 0.697, 0.1282], ["Mo", 0.7016, 0.1951, 0.0629], ["Te", 0.3683, 0.8612, 0.9936], ["Te", 0.3706, 0.8643, 0.1281], ["Mo", 0.8701, 0.5319, 0.0632], ["Te", 0.5398, 0.1981, 0.9938], ["Te", 0.5343, 0.1959, 0.129], ["Mo", 0.0327, 0.8601, 0.0613], ["Te", 0.7049, 0.5308, 0.9947], ["Te", 0.7008, 0.5299, 0.129], ["Mo", 0.0392, 0.3639, 0.0634], ["Te", 0.7028, 0.0312, 0.994], ["Te", 0.7021, 0.028, 0.129], ["O", 0.6077, 0.5655, 0.7302], ["O", 0.3917, 0.7394, 0.7891], ["O", 0.9121, 0.1618, 0.2744], ["O", 0.8785, 0.7537, 0.4055], ["O", 0.2108, 0.8819, 0.2164], ["Zn", 0.2561, 0.1834, 0.6897], ["Ti", 0.1202, 0.6929, 0.839], ["Zn", 0.4536, 0.9562, 0.4639], ["Zn", 0.9231, 0.3249, 0.6402], ["O", 0.4316, 0.3594, 0.8297], ["O", 0.2964, 0.6748, 0.5985], ["Zn", 0.7755, 0.7761, 0.8273], ["O", 0.2704, 0.1946, 0.6133], ["O", 0.2588, 0.435, 0.7989], ["Zn", 0.2819, 0.3038, 0.2892], ["O", 0.9708, 0.6419, 0.8726], ["O", 0.3837, 0.7985, 0.4307], ["Ti", 0.5264, 0.3215, 0.3651], ["O", 0.0359, 0.7518, 0.4964], ["Zn", 0.5768, 0.696, 0.756], ["O", 0.1522, 0.5594, 0.4996], ["O", 0.4994, 0.3451, 0.4443], ["N", 0.949, 0.3801, 0.3405], ["Ti", 0.3077, 0.7729, 0.3695], ["Zn", 0.5476, 0.8131, 0.2957], ["O", 0.5858, 0.6466, 0.6369], ["O", 0.5385, 0.9228, 0.8677], ["O", 0.5924, 0.8394, 0.7228], ["Ti", 0.2048, 0.4485, 0.4799], ["O", 0.3011, 0.9674, 0.5971], ["O", 0.4013, 0.5826, 0.7194], ["O", 0.4091, 0.2007, 0.5352], ["O", 0.5128, 0.9742, 0.5313], ["O", 0.0908, 0.697, 0.6521], ["O", 0.1108, 0.9552, 0.3961], ["O", 0.2441, 0.402, 0.5391], ["O", 0.5083, 0.7108, 0.5352], ["O", 0.594, 0.201, 0.822], ["Zn", 0.5644, 0.5305, 0.8437], ["Zn", 0.6158, 0.4384, 0.4976], ["O", 0.5972, 0.2372, 0.3352], ["N", 0.336, 0.2046, 0.2471], ["Zn", 0.9337, 0.8366, 0.6512], ["O", 0.3602, 0.9298, 0.3434], ["Zn", 0.0237, 0.7566, 0.3901], ["O", 0.583, 0.0875, 0.4205], ["Zn", 0.3955, 0.03, 0.661], ["O", 0.1214, 0.5456, 0.8201], ["O", 0.3622, 0.1808, 0.3809], ["Ti", 0.6558, 0.7518, 0.5043], ["Zn", 0.5072, 0.1207, 0.5553], ["Zn", 0.7868, 0.3656, 0.5626], ["O", 0.6191, 0.9806, 0.3088], ["O", 0.4574, 0.3895, 0.3221], ["Zn", 0.6513, 0.0898, 0.8476], ["Zn", 0.6413, 0.3281, 0.6636], ["Zn", 0.5483, 0.0621, 0.3476], ["O", 0.9615, 0.3159, 0.7563], ["N", 0.3737, 0.1037, 0.8799], ["Ti", 0.4824, 0.9007, 0.7363], ["O", 0.3557, 0.1052, 0.7187], ["Zn", 0.6644, 0.8413, 0.6546], ["O", 0.0535, 0.9327, 0.5954], ["Ti", 0.9659, 0.7653, 0.7627], ["Ti", 0.2831, 0.5745, 0.7619], ["O", 0.9524, 0.0044, 0.4546], ["O", 0.6149, 0.3254, 0.7351], ["O", 0.654, 0.4513, 0.8738], ["Zn", 0.1688, 0.7175, 0.7173], ["N", 0.5999, 0.7014, 0.8315], ["Zn", 0.0222, 0.0232, 0.774], ["Zn", 0.9361, 0.0703, 0.6766], ["Ti", 0.7046, 0.2042, 0.4607], ["Ti", 0.8189, 0.5149, 0.8492], ["O", 0.4047, 0.7077, 0.3455], ["O", 0.9428, 0.8696, 0.8125], ["O", 0.6493, 0.2594, 0.5135], ["Zn", 0.3125, 0.5872, 0.2832], ["O", 0.5516, 0.162, 0.6306], ["O", 0.7504, 0.7219, 0.5521], ["Zn", 0.5168, 0.2753, 0.8649], ["Ti", 0.8259, 0.1537, 0.75], ["O", 0.0495, 0.3431, 0.8705], ["Zn", 0.7839, 0.3695, 0.3574], ["O", 0.8946, 0.6251, 0.7173], ["O", 0.0501, 0.0015, 0.2314], ["O", 0.1257, 0.1959, 0.3279], ["O", 0.4225, 0.981, 0.7861], ["O", 0.6356, 0.6105, 0.4692], ["O", 0.8448, 0.3794, 0.8794], ["O", 0.5601, 0.6162, 0.3791], ["O", 0.0169, 0.8921, 0.7178], ["Zn", 0.9306, 0.9227, 0.3835], ["N", 0.3495, 0.861, 0.6929], ["Zn", 0.1897, 0.1657, 0.3854], ["Zn", 0.4317, 0.3243, 0.5875], ["Zn", 0.223, 0.0334, 0.2309], ["Zn", 0.1213, 0.5471, 0.571], ["Zn", 0.4868, 0.7132, 0.4122], ["O", 0.7842, 0.1281, 0.4921], ["Zn", 0.468, 0.8235, 0.5746], ["Ti", 0.1574, 0.2865, 0.6072], ["O", 0.8579, 0.4487, 0.7947], ["Zn", 0.6992, 0.0363, 0.5548], ["O", 0.8251, 0.4076, 0.6606], ["O", 0.8591, 0.9359, 0.325], ["Ti", 0.3091, 0.3188, 0.7833], ["O", 0.3675, 0.6256, 0.8854], ["Zn", 0.081, 0.1698, 0.4901], ["N", 0.6031, 0.948, 0.6209], ["Zn", 0.0596, 0.5483, 0.3508], ["Zn", 0.0531, 0.9076, 0.4699], ["O", 0.0481, 0.1645, 0.5634], ["O", 0.1768, 0.5636, 0.7137], ["Zn", 0.7149, 0.6203, 0.3997], ["Zn", 0.7278, 0.5044, 0.7464], ["O", 0.0673, 0.3117, 0.4539], ["O", 0.5224, 0.4828, 0.5529], ["Zn", 0.2616, 0.9437, 0.7525], ["O", 0.1876, 0.1579, 0.7826], ["O", 0.0928, 0.4007, 0.6175], ["O", 0.8177, 0.341, 0.4295], ["Zn", 0.1217, 0.6748, 0.465], ["O", 0.7726, 0.9315, 0.5257], ["Zn", 0.4664, 0.4842, 0.4331], ["O", 0.8393, 0.1671, 0.6782], ["Zn", 0.909, 0.6388, 0.5387], ["Zn", 0.2603, 0.5478, 0.6534], ["O", 0.6608, 0.8455, 0.4429], ["N", 0.6228, 0.0857, 0.7264], ["Ti", 0.5384, 0.1628, 0.7581], ["Zn", 0.3863, 0.9548, 0.8595], ["O", 0.2019, 0.6584, 0.2994], ["O", 0.1755, 0.0498, 0.5092], ["Ti", 0.9402, 0.3654, 0.8174], ["O", 0.215, 0.4134, 0.2742], ["Zn", 0.213, 0.487, 0.8674], ["O", 0.3713, 0.3483, 0.7198], ["Ti", 0.6706, 0.5903, 0.5929], ["O", 0.8392, 0.655, 0.6253], ["Ti", 0.4793, 0.7533, 0.8499], ["Ti", 0.7996, 0.0051, 0.4544], ["Zn", 0.4029, 0.5446, 0.565], ["O", 0.9563, 0.5271, 0.5798], ["O", 0.3423, 0.0275, 0.4561], ["O", 0.3357, 0.4467, 0.6308], ["O", 0.7993, 0.6279, 0.8044], ["Zn", 0.259, 0.8016, 0.6241], ["O", 0.2383, 0.2333, 0.4513], ["Ti", 0.6718, 0.1038, 0.6479], ["Ti", 0.4889, 0.5005, 0.6808], ["O", 0.8313, 0.1058, 0.3985], ["O", 0.6916, 0.4613, 0.374], ["N", 0.1319, 0.6925, 0.393], ["Zn", 0.2853, 0.9998, 0.3854], ["O", 0.1078, 0.2048, 0.6683], ["Ti", 0.3485, 0.1759, 0.4695], ["Zn", 0.2084, 0.7753, 0.259], ["N", 0.1265, 0.7826, 0.7778], ["O", 0.776, 0.2136, 0.5931], ["Ti", 0.2064, 0.0398, 0.5752], ["Zn", 0.0481, 0.3301, 0.3003], ["O", 0.8899, 0.0526, 0.753], ["O", 0.4928, 0.6597, 0.263], ["O", 0.5618, 0.4217, 0.6417], ["O", 0.249, 0.793, 0.8753], ["O", 0.346, 0.5354, 0.442], ["O", 0.812, 0.1833, 0.8203], ["Zn", 0.5154, 0.564, 0.3125], ["Zn", 0.9067, 0.9801, 0.5763], ["Zn", 0.9479, 0.2944, 0.4034], ["Zn", 0.0001, 0.0592, 0.2881], ["O", 0.741, 0.4972, 0.5489], ["N", 0.8396, 0.92, 0.6417], ["Zn", 0.7872, 0.0439, 0.3303], ["Ti", 0.9231, 0.581, 0.6506], ["H", 0.4127, 0.2134, 0.2653], ["H", 0.8695, 0.1591, 0.2439], ["H", 0.372, 0.2538, 0.2148], ["H", 0.9923, 0.9134, 0.2264], ["H", 0.3382, 0.091, 0.9152], ["H", 0.0252, 0.2677, 0.8893], ["H", 0.8809, 0.3847, 0.912], ["H", 0.3024, 0.0983, 0.8584]]}, "structure_after_r2scan": {"lattice_angstrom": [[12.271, 0.0, 0.0], [-6.135, 10.627, 0.0], [0.0, 0.0, 26.728]], "sites_fractional": [["Mo", 0.2369, 0.7633, 0.0639], ["Te", 0.9092, 0.4285, 0.999], ["Te", 0.9048, 0.4274, 0.1318], ["Mo", 0.411, 0.0935, 0.0623], ["Te", 0.0715, 0.7595, 0.9947], ["Te", 0.0706, 0.7592, 0.1324], ["Mo", 0.2386, 0.2657, 0.0635], ["Te", 0.9038, 0.9263, 0.9951], ["Te", 0.9012, 0.9241, 0.1305], ["Mo", 0.4083, 0.596, 0.0628], ["Te", 0.073, 0.2624, 0.9964], ["Te", 0.0726, 0.2585, 0.1331], ["Mo", 0.5715, 0.9237, 0.0616], ["Te", 0.2358, 0.5928, 0.9978], ["Te", 0.2411, 0.5966, 0.131], ["Mo", 0.57, 0.4241, 0.0623], ["Te", 0.2352, 0.0927, 0.9987], ["Te", 0.238, 0.0913, 0.1257], ["Mo", 0.7355, 0.7616, 0.0622], ["Te", 0.4053, 0.4281, 0.9949], ["Te", 0.4074, 0.43, 0.1303], ["Mo", 0.9093, 0.0946, 0.0633], ["Te", 0.5707, 0.759, 0.9936], ["Te", 0.572, 0.7616, 0.1309], ["Mo", 0.7379, 0.2618, 0.0637], ["Te", 0.4045, 0.9243, 0.9951], ["Te", 0.409, 0.9274, 0.1304], ["Mo", 0.9084, 0.5961, 0.0636], ["Te", 0.5745, 0.2609, 0.9946], ["Te", 0.5714, 0.2601, 0.1309], ["Mo", 0.0646, 0.9188, 0.0632], ["Te", 0.7396, 0.5939, 0.9961], ["Te", 0.7372, 0.5939, 0.1292], ["Mo", 0.072, 0.4241, 0.0657], ["Te", 0.7408, 0.0954, 0.9961], ["Te", 0.7384, 0.0922, 0.1293], ["O", 0.6013, 0.5503, 0.7303], ["O", 0.3844, 0.7245, 0.7897], ["O", 0.9047, 0.1462, 0.2724], ["O", 0.8682, 0.7425, 0.4054], ["O", 0.2549, 0.9048, 0.2171], ["Zn", 0.2475, 0.1685, 0.6898], ["Ti", 0.1141, 0.6776, 0.8399], ["Zn", 0.4439, 0.9432, 0.4636], ["Zn", 0.9143, 0.311, 0.639], ["O", 0.4263, 0.3395, 0.8276], ["O", 0.287, 0.6617, 0.5981], ["Zn", 0.7657, 0.7587, 0.826], ["O", 0.2614, 0.1796, 0.6134], ["O", 0.2535, 0.4199, 0.7991], ["Zn", 0.2734, 0.2999, 0.2892], ["O", 0.9657, 0.6253, 0.8749], ["O", 0.3708, 0.7843, 0.4309], ["Ti", 0.5158, 0.3092, 0.3663], ["O", 0.0283, 0.7376, 0.4946], ["Zn", 0.5698, 0.6818, 0.7554], ["O", 0.1458, 0.5449, 0.4995], ["O", 0.4886, 0.3321, 0.4438], ["N", 0.9373, 0.3668, 0.3387], ["Ti", 0.2964, 0.7593, 0.3691], ["Zn", 0.5359, 0.8015, 0.2947], ["O", 0.5781, 0.6322, 0.637], ["O", 0.5339, 0.908, 0.8672], ["O", 0.5805, 0.823, 0.722], ["Ti", 0.1955, 0.4322, 0.4792], ["O", 0.2929, 0.9541, 0.5965], ["O", 0.3951, 0.5673, 0.7203], ["O", 0.3992, 0.1862, 0.5347], ["O", 0.503, 0.9594, 0.5308], ["O", 0.0821, 0.6834, 0.6528], ["O", 0.1015, 0.9412, 0.3955], ["O", 0.2356, 0.3851, 0.5383], ["O", 0.4988, 0.6967, 0.5351], ["O", 0.5885, 0.1883, 0.8212], ["Zn", 0.5562, 0.5123, 0.8424], ["Zn", 0.6056, 0.4268, 0.4968], ["O", 0.5876, 0.226, 0.3353], ["N", 0.3459, 0.2239, 0.2443], ["Zn", 0.9259, 0.8215, 0.6507], ["O", 0.3501, 0.9161, 0.3423], ["Zn", 0.0102, 0.738, 0.3914], ["O", 0.5724, 0.0736, 0.4197], ["Zn", 0.3869, 0.0164, 0.661], ["O", 0.1158, 0.5321, 0.8193], ["O", 0.3513, 0.1673, 0.3805], ["Ti", 0.6462, 0.7395, 0.5037], ["Zn", 0.4969, 0.1058, 0.5549], ["Zn", 0.7774, 0.3523, 0.5608], ["O", 0.6104, 0.968, 0.3092], ["O", 0.4452, 0.3815, 0.3263], ["Zn", 0.6432, 0.0748, 0.8459], ["Zn", 0.6343, 0.3148, 0.6631], ["Zn", 0.5396, 0.0513, 0.3466], ["O", 0.9529, 0.3036, 0.7551], ["N", 0.3781, 0.0913, 0.8848], ["Ti", 0.4734, 0.886, 0.7363], ["O", 0.349, 0.091, 0.7196], ["Zn", 0.6567, 0.8279, 0.6542], ["O", 0.0443, 0.9171, 0.5942], ["Ti", 0.9582, 0.7502, 0.7622], ["Ti", 0.2766, 0.5602, 0.7621], ["O", 0.9425, 0.9912, 0.4537], ["O", 0.609, 0.311, 0.7346], ["O", 0.6485, 0.439, 0.8751], ["Zn", 0.1608, 0.7015, 0.7179], ["N", 0.5902, 0.6828, 0.8307], ["Zn", 0.0134, 0.0069, 0.7717], ["Zn", 0.9292, 0.0574, 0.6754], ["Ti", 0.6948, 0.1903, 0.4598], ["Ti", 0.8134, 0.5015, 0.8507], ["O", 0.3928, 0.6942, 0.3449], ["O", 0.9327, 0.8544, 0.811], ["O", 0.6388, 0.2442, 0.5128], ["Zn", 0.2995, 0.5793, 0.2817], ["O", 0.5429, 0.1481, 0.6303], ["O", 0.741, 0.71, 0.5518], ["Zn", 0.5153, 0.2625, 0.8656], ["Ti", 0.8194, 0.1413, 0.7486], ["O", 0.0413, 0.3302, 0.87], ["Zn", 0.7733, 0.3567, 0.3569], ["O", 0.8853, 0.6118, 0.7169], ["O", 0.0692, 0.9911, 0.2378], ["O", 0.1179, 0.1885, 0.3273], ["O", 0.4162, 0.9666, 0.7868], ["O", 0.6247, 0.5981, 0.4687], ["O", 0.8334, 0.3602, 0.8798], ["O", 0.5523, 0.6094, 0.3785], ["O", 0.0121, 0.8772, 0.717], ["Zn", 0.9254, 0.9123, 0.3823], ["N", 0.3401, 0.8481, 0.6932], ["Zn", 0.1822, 0.1575, 0.3846], ["Zn", 0.4235, 0.3092, 0.5874], ["Zn", 0.2494, 0.0482, 0.2307], ["Zn", 0.1125, 0.5331, 0.5704], ["Zn", 0.4759, 0.7016, 0.412], ["O", 0.7749, 0.1149, 0.4916], ["Zn", 0.459, 0.8094, 0.5744], ["Ti", 0.1487, 0.2727, 0.6067], ["O", 0.8503, 0.4355, 0.795], ["Zn", 0.69, 0.0229, 0.5539], ["O", 0.8184, 0.3945, 0.6611], ["O", 0.8543, 0.9244, 0.3234], ["Ti", 0.3019, 0.3025, 0.7824], ["O", 0.3607, 0.6086, 0.8855], ["Zn", 0.0709, 0.1551, 0.4897], ["N", 0.5955, 0.9352, 0.6202], ["Zn", 0.0492, 0.5368, 0.3475], ["Zn", 0.0456, 0.8948, 0.469], ["O", 0.0392, 0.1504, 0.5632], ["O", 0.1715, 0.5497, 0.7132], ["Zn", 0.7046, 0.6088, 0.3996], ["Zn", 0.722, 0.4889, 0.747], ["O", 0.056, 0.2971, 0.4536], ["O", 0.5145, 0.4684, 0.5529], ["Zn", 0.2547, 0.9286, 0.7536], ["O", 0.1794, 0.1419, 0.7795], ["O", 0.0843, 0.3873, 0.6165], ["O", 0.8083, 0.3273, 0.4288], ["Zn", 0.1168, 0.6601, 0.464], ["O", 0.7641, 0.9185, 0.5249], ["Zn", 0.4574, 0.4725, 0.4305], ["O", 0.8304, 0.1525, 0.6768], ["Zn", 0.902, 0.6255, 0.5373], ["Zn", 0.2514, 0.5334, 0.6525], ["O", 0.6487, 0.8335, 0.4428], ["N", 0.6142, 0.0713, 0.7257], ["Ti", 0.5295, 0.1488, 0.7577], ["Zn", 0.3826, 0.9401, 0.8606], ["O", 0.193, 0.6547, 0.2976], ["O", 0.1659, 0.0374, 0.5086], ["Ti", 0.9302, 0.3495, 0.8169], ["O", 0.2035, 0.4055, 0.2728], ["Zn", 0.2062, 0.472, 0.8661], ["O", 0.3635, 0.3336, 0.7189], ["Ti", 0.6634, 0.5782, 0.5923], ["O", 0.8303, 0.6407, 0.6245], ["Ti", 0.4721, 0.7372, 0.8504], ["Ti", 0.7898, 0.9922, 0.4533], ["Zn", 0.3943, 0.5291, 0.5638], ["O", 0.9479, 0.5145, 0.5794], ["O", 0.3323, 0.014, 0.4551], ["O", 0.3285, 0.4345, 0.6303], ["O", 0.7948, 0.6133, 0.805], ["Zn", 0.2494, 0.7881, 0.6242], ["O", 0.2291, 0.2218, 0.451], ["Ti", 0.6629, 0.0907, 0.647], ["Ti", 0.4827, 0.4864, 0.6806], ["O", 0.8216, 0.0932, 0.3975], ["O", 0.681, 0.4485, 0.3753], ["N", 0.1212, 0.6773, 0.3919], ["Zn", 0.2751, 0.9869, 0.3841], ["O", 0.1001, 0.1932, 0.6681], ["Ti", 0.3374, 0.1615, 0.4692], ["Zn", 0.2268, 0.7903, 0.2616], ["N", 0.1183, 0.7668, 0.7784], ["O", 0.7672, 0.2022, 0.5922], ["Ti", 0.1975, 0.0261, 0.5748], ["Zn", 0.0369, 0.3162, 0.2991], ["O", 0.8827, 0.0398, 0.7518], ["O", 0.4806, 0.6488, 0.2618], ["O", 0.5541, 0.4073, 0.6413], ["O", 0.2449, 0.7773, 0.8754], ["O", 0.3351, 0.521, 0.4405], ["O", 0.8044, 0.1695, 0.819], ["Zn", 0.5018, 0.554, 0.3124], ["Zn", 0.8966, 0.963, 0.5755], ["Zn", 0.939, 0.2833, 0.4021], ["Zn", 0.9963, 0.0476, 0.2866], ["O", 0.7333, 0.4851, 0.5475], ["N", 0.832, 0.9055, 0.6417], ["Zn", 0.7803, 0.0304, 0.329], ["Ti", 0.9147, 0.5665, 0.6497], ["H", 0.4297, 0.2473, 0.2606], ["H", 0.8607, 0.1434, 0.2421], ["H", 0.3696, 0.2727, 0.2116], ["H", 0.0184, 0.9019, 0.2323], ["H", 0.3595, 0.0813, 0.9221], ["H", 0.016, 0.2541, 0.8886], ["H", 0.8786, 0.3732, 0.9108], ["H", 0.298, 0.0844, 0.8701]]}, "definitions": "The barrier for holes is the channel's valence edge less the insulator's, and that for electrons is the insulator's conduction edge less the channel's. By our own rule, the glass's valence edge passes over one filled level for every 20 anions, which in oxides usually puts it 0.2 to 0.7 eV under the highest, and with nitrogen can put it further. Its conduction edge passes over up to as many empty levels that are spread over fewer than ten atoms.", "run_times": ["r²SCAN and HSE06 on the channel in our DFT code, 2 runs (3 to 12 atoms): 17 to 235 s each on 16 vCPUs (AMD EPYC, Intel Xeon).", "melt, quench and vibrations of the glass with PET-MAD, 6 runs (127 atoms): 1,674 to 3,552 s each on 4 vCPUs (AMD EPYC, Intel Xeon).", "r²SCAN relaxation of the glass in our DFT code, 6 runs (127 atoms): 300 to 844 s each on 16 vCPUs (AMD EPYC, Intel Xeon).", "levels of the glass in our DFT code, once with HSE06 and twice with dielectric-dependent PBE0, 6 runs (127 atoms): 489 to 1,199 s each on 16 vCPUs (AMD EPYC, Intel Xeon).", "melt and quench of the film with PET-MAD, 16 runs (184 atoms): 2,825 to 3,711 s each on 4 vCPUs (AMD EPYC).", "relaxation of the sheet on the film with PET-MAD and D3, 16 runs (220 atoms): 609 to 1,200 s each on 4 vCPUs (AMD EPYC).", "r²SCAN+rVV10 relaxation of the stack in our DFT code, 16 runs (220 atoms): 137 to 630 s each on 16 vCPUs (AMD EPYC, Intel Xeon)."]}